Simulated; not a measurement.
{"formula": "CuInZrTe3", "space_group": "Cmcm", "property": "optical response and colour of a metal", "method": {"name": "r²SCAN+rVV10", "program": "dft", "known_error": "In our tests on 21 metals, its reflectance near 633 nm missed the measured one by 4 percentage points in the median, but by 19 to 28 in copper, TiN and AuAl₂, and in an earlier test by 38 in VN."}, "notes": ["The spectrum is that of independent particles, without local fields or spin–orbit coupling. The free electrons' damping isn't calculated, but taken as 0.1 eV. The transitions between bands are smeared by 0.1 eV, and their lifetimes, which would smooth peaks and dips, are left out.", "A reflectance is a flat surface's at normal incidence, and the colour is that of its mirror reflection in daylight. They and ε are means over polarisations. The film is free-standing and has that mean ε, and the sunlight is AM1.5G. The sphere is far smaller than the wavelength, and a value for a range is a mean over photon energy.", "The remaining notes are on the crystal's structure and ground state.", "r²SCAN+rVV10 puts Cu's and Ag's filled d levels too high, so such a compound's gap is typically 0.6 to 1.1 eV too narrow, and can close."], "caution": "Some of these results are doubtful; see the notes after them.", "structure": {"cell": {"a": 4.049, "b": 14.91, "c": 10.705}, "sites": [["Cu", "4c", 0, 0.4676, 0.25], ["In", "4c", 0, 0.7549, 0.25], ["Zr", "4a", 0, 0, 0], ["Te", "4c", 0, 0.077, 0.25], ["Te", "8f", 0, 0.3638, 0.0563]], "relaxed_in": "r²SCAN+rVV10", "starting_structure": "a calculated one from the Open Quantum Materials Database"}, "values": {"unscreened_plasma_energy_of_free_electrons_eV": null, "polarisation_of_plasmon_and_onset": "none, as they are those of the mean ε", "lowest_plasmon_eV": null, "interband_onset_eV": null, "reflectance_percent": {"450 nm": 45, "550 nm": 48, "633 nm": 49, "650 nm": 49}, "permittivity_at_633_nm": {"ε1": 11, "ε2": 20}, "interband_ε2": {"0.5 eV": 11, "0.75 eV": 12, "1 eV": 10, "1.25 eV": 10, "1.5 eV": 15, "2 eV": 20, "3 eV": 13, "5 eV": 8.7}, "colour_CIELAB": {"L*": 75, "a*": 0, "b*": 4, "C*": 4}, "sunlight_absorbed_by_an_opaque_piece_percent": 54, "daylight_through_a_10_nm_film_percent": 26, "width_of_hyperbolic_range_eV": 0.0, "absorption_of_a_small_sphere_in_water_um2_per_um3": {"400 to 700 nm": 12, "700 to 1350 nm": 2.6}, "mean_interband_ε2_from_800_to_2500_nm": 11}, "ground_state": {"method": "r²SCAN+rVV10", "program": "dft", "energy_above_hull_meV_per_atom": 50, "magnetic_order": "none"}, "notes_on_the_results": {"notes": ["In this method it is a semimetal, whose few free carriers depend on how the Fermi level is smeared. Their plasma energy comes out about 0.2 eV, which is too rough to count as a value, and the plasmon gets none either.", "Up to 8 eV, the mean ε₂ of the transitions between bands has local peaks of 12 at 0.7 eV, 20 at 1.8 eV and 14 at 3.8 eV. It is already over 1 at 0.3 eV, the lowest energy that is looked at, so no onset is given.", "At 633 nm, by axis, ε is 12 + 16i along a, 16 + 16i along b and 4.3 + 28i along c. Depending on the polarisation, it reflects 45% along a, 46% along b and 57% along c, a contrast of 12 points.", "The absorption of a small sphere of it in water has no strong, clear peak between 0.5 and 5 eV, but rises to 59 μm² per μm³ by 5 eV. The sphere's plasmon needs ε₁ near −3.5 and a small ε₂.", "From 2.07 eV to 2.43 eV, ε₁ is negative for one polarisation and positive for another, and that is the widest of several such stretches. But to count as hyperbolic it has to be larger in size than ε₂ in both, and no such range is 0.05 eV wide. Within that stretch it comes nearest at 2.28 eV, where ε is 12 + 17i along a, 12 + 16i along b and −3.3 + 15i along c.", "The remaining notes are on the crystal's structure and ground state.", "Spin–orbit coupling takes the ground state's density of states at the Fermi level from 0.04 to 0.07 per eV per atom."]}, "run_times": {"this_property": ["r²SCAN+rVV10 single point with independent-particle optics (12 atoms, 180 k-points, 99 empty bands): 22 min on 16 vCPUs (AMD EPYC)."]}}